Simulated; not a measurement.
{"formula": "GeSi", "crystal": "ordered SiGe", "space_group": "F-43m", "property": "how much a point defect lowers the lattice thermal conductivity", "of": {"defect": "Pb on Si's site", "site": "4c (0.25, 0.25, 0.25)", "charge": 0, "unpaired_electrons": 0, "guest's_distance_from_that_site_in_r²SCAN_Å": 0.01, "masses_amu": {"Pb": 207.2, "Si": 28.1}, "1e20_per_cm3_as_percent_of_the_atoms": 0.21}, "series": ["Defects on Si's site in ordered SiGe, at a charge of 0, as scatterers of heat", "Pb on Si's site in ordered SiGe, at each charge, as a scatterer of heat", "Pb on Si's site in different crystals, at a charge of 0, as a scatterer of heat"], "method": {"programs": "VASP 6.6.1 for the forces, phono3py 4.13 for three-phonon scattering and the Boltzmann equation, FourPhonon 1.3 for four-phonon scattering, and our own scripts for the sum over the three lowest branches, isotope scattering (by Tamura's formula), relaxations, force constants and T-matrix", "steps": ["The defect's spin and starting structure were taken from a separate search of ours in VASP, among several structures. By that search's energies in r²SCAN, set against HSE06's band edges, this is its stable charge for Fermi levels from 0 to 1.09 eV above the valence-band top, in a gap of 1.09 eV.", "It was relaxed in r²SCAN in supercells of 64 and 216 sites, and from r²SCAN's structure in HSE06 and in PBEsol in 64, each at that method's own lattice constants. Since one k-point can distort a defect in the small supercell, r²SCAN relaxed it there with 4 symmetric ones, and the force that one alone then leaves was taken out of the other two methods' relaxations. Its distances and stretching constants are given for the large supercell in r²SCAN, and for the small one in the other two.", "In each of those, force constants were calculated for the guest and its first neighbours, and for any far-moved or spin-bearing atoms and their neighbours, by moves of ±0.02 Å, with symmetry used for equivalent atoms. In r²SCAN's small supercell that was done for the nearest 17 atoms, out to about the second neighbours, and every method takes the outer ones' part from there. HSE06 and PBEsol take the change from the small supercell to the large one from r²SCAN. Further out, to about 11 Å, the change in the force constants comes from the defect's strain and the pure crystal's third-order constants.", "Each phonon's rate of scattering is the T-matrix's, which holds to all orders for one defect in an endless crystal (after Mingo and others, 2010). It's averaged over the defect's orientations, multiplied by the concentration, and added to the phonon's other rates. A rate that is given for a frequency is a weighted mean over the phonons within about 12% of it, each scaled to it as the fourth power (or within about 20% and as the square, for the pure crystal's). So near a sharp resonance it can be far from the rate at that very frequency. Mass and bonds interfere, so their separate parts don't add up to the whole. A resonance here is a frequency at which one scattering channel's phase shift rises through an odd multiple of π/2, where that channel scatters as strongly as it can. It may be sharp or very broad, and is counted only if the shift goes on by at least 0.1π before it falls back. The shifts are found with the crystal's spectrum smoothed over about 0.2% of its highest frequency, so a resonance that needs a sharper feature of that spectrum, such as a flat band's edge, isn't counted. In 200 tests on coarser grids of frequencies and wavevectors, 96% gave the same result within 3%. In the others the lowest resonance moved by up to 60%, or was found on only one grid.", "The pure crystal was relaxed in each method, at 0 K and with no thermal expansion. HSE06's was relaxed in r²SCAN with the hybrid's change in the forces and stress added, as found in a supercell of 64 atoms.", "Its harmonic force constants come from moving each atom by ±0.02 Å, in r²SCAN in a supercell of 216 atoms. HSE06's and PBEsol's are those, plus the method's own difference from r²SCAN in 64 atoms. Each supercell has one k-point, away from Γ, and a cutoff of 420 eV. The host's Ge has its d shell in the PAW core. The dipoles' long-range part has VASP's Born charges in PBEsol, and the electronic permittivity in r²SCAN from our DFT code.", "Its third- and fourth-order constants were fitted to the forces in small, randomly shaken supercells, in r²SCAN and in PBEsol. HSE06 has no fit of its own. It takes r²SCAN's, with the third order multiplied by 1.01, the ratio of the two methods' cubic forces in one shaken supercell.", "The conductivity is the lattice's alone, with three-phonon, four-phonon and natural isotope scattering, and is a mean over directions unless one is named. Relaxation times were summed over a mesh of 29,791 wavevectors, except in the three lowest branches, which our own script summed over 6,000 distinct ones that crowd towards Γ. There the three- and four-phonon rates are interpolated, with the three-phonon ones near Γ calculated on meshes two and four times as fine. For longer waves than were calculated, both are taken to fall as the square of the frequency. What the full solution of the Boltzmann equation adds to the relaxation times' result was taken from a mesh of 9,261 wavevectors, and the tunnelling between branches was added."], "known_error": "This method missed our pass mark against measurements at 300 K. For 11 impurities that give few free carriers, r²SCAN's added thermal resistivity is typically off by a factor of 1.6, either way, where the mark was 1.5. The worst three are off by 2.5 to 3, and the conductivity itself typically by 22%. Of 21 pairs of their samples that differ clearly, 15 are in the right order. A twelfth impurity gave no result. The change in the force constants is cut off beyond the nearest atoms, in every method alike. Against r²SCAN's own forces for a frozen sound wave, on ten dopants, that put the bonds' part of the scattering off by about 10% in the middle of the acoustic band, and by a typical factor of 1.5 (2.7 at worst) at the lowest frequencies tested, either way. Against published calculations of 12 defects, r²SCAN's added resistivity is within 40% for nine. For three shallow dopants it's about two to four times smaller than theirs, which we haven't explained."}, "results": {"r²SCAN": {"mean_conductivity_at_300_K_W_per_m_K": {"pure": 128, "1e17 per cm³": 125, "1e18 per cm³": 112, "1e19 per cm³": 83.7, "1e20 per cm³": 41.5, "1e21 per cm³": 14.7}, "defects_per_cm3_that_lower_it_by": {"a tenth": 7e+17, "half": 3e+19}, "with_1e20_defects_per_cm3": {"fall_at_300_K_percent": 68, "added_thermal_resistivity_at_300_K_m_K_per_kW": 16, "conductivity_at_300_K_with_part_of_the_scattering_W_per_m_K": {"the change of mass alone": 42.2, "the change of the bonds alone": 87.4}, "other_conductivities_W_per_m_K": {"at 200 K": {"pure": 194, "with_defects": 55.7}, "at 400 K": {"pure": 95.0, "with_defects": 34.6}, "at 600 K": {"pure": 61.1, "with_defects": 26.5}, "with boundaries that limit free paths to 20 nm, at 300 K": {"pure": 10.5, "with_defects": 8.12}, "with boundaries that limit free paths to 100 nm, at 300 K": {"pure": 29.5, "with_defects": 16.6}, "with boundaries that limit free paths to 1000 nm, at 300 K": {"pure": 73.1, "with_defects": 25.8}}, "below_which_half_of_the_heat_is_carried_by_relaxation_times_at_300_K": {"frequency_THz": {"pure": 2.1}, "free_path_nm": {"pure": 780}}, "mean_scattering_rates_of_phonons_at_300_K_per_ns": {"0.5 THz": {"by_the_defects": 0.072, "by_their_mass_alone": 0.064, "by_their_bonds_alone": 0.0025, "in_the_pure_crystal": 0.74}, "1 THz": {"by_the_defects": 2.2, "by_their_mass_alone": 1.5, "by_their_bonds_alone": 0.042, "in_the_pure_crystal": 1.9}, "1.5 THz": {"by_the_defects": 110, "by_their_mass_alone": 17, "by_their_bonds_alone": 0.28, "in_the_pure_crystal": 2.6}, "2 THz": {"by_the_defects": 100, "by_their_mass_alone": 220, "by_their_bonds_alone": 2.1, "in_the_pure_crystal": 4.0}, "3 THz": {"by_the_defects": 53, "by_their_mass_alone": 55, "by_their_bonds_alone": 62, "in_the_pure_crystal": 22}, "4 THz": {"by_the_defects": 54, "by_their_mass_alone": 39, "by_their_bonds_alone": 29, "in_the_pure_crystal": 33}}}, "lowest_resonance": {"frequency_THz": 1.7}, "the_guest's_neighbours": [{"to": "4 Ge", "distance_Å": 2.63, "stretching_constant_eV_per_Å2": 7.3}], "Si's_neighbours_in_the_pure_crystal": [{"to": "4 Ge", "distance_Å": 2.4, "stretching_constant_eV_per_Å2": 7.3}], "principal_stiffnesses_against_moving_that_atom_alone_eV_per_Å2": {"Pb": [11.3, 11.3, 11.3], "Si in the pure crystal": [13.1, 13.1, 13.1]}}, "HSE06": {"mean_conductivity_at_300_K_W_per_m_K": {"pure": 133, "1e17 per cm³": 131, "1e18 per cm³": 118, "1e19 per cm³": 88.3, "1e20 per cm³": 44.2, "1e21 per cm³": 15.7}, "defects_per_cm3_that_lower_it_by": {"a tenth": 7.9e+17, "half": 3.1e+19}, "with_1e20_defects_per_cm3": {"fall_at_300_K_percent": 67, "added_thermal_resistivity_at_300_K_m_K_per_kW": 15, "conductivity_at_300_K_with_part_of_the_scattering_W_per_m_K": {"the change of mass alone": 44.9, "the change of the bonds alone": 92.3}, "other_conductivities_W_per_m_K": {"at 200 K": {"pure": 203, "with_defects": 59.6}, "at 400 K": {"pure": 99.5, "with_defects": 36.7}, "at 600 K": {"pure": 64.4, "with_defects": 28.1}, "with boundaries that limit free paths to 20 nm, at 300 K": {"pure": 10.7, "with_defects": 8.34}, "with boundaries that limit free paths to 100 nm, at 300 K": {"pure": 30.5, "with_defects": 17.1}, "with boundaries that limit free paths to 1000 nm, at 300 K": {"pure": 75.5, "with_defects": 26.8}}, "below_which_half_of_the_heat_is_carried_by_relaxation_times_at_300_K": {"frequency_THz": {"pure": 2.2}, "free_path_nm": {"pure": 810}}, "mean_scattering_rates_of_phonons_at_300_K_per_ns": {"0.5 THz": {"by_the_defects": 0.069, "by_their_mass_alone": 0.062, "by_their_bonds_alone": 0.0023, "in_the_pure_crystal": 0.68}, "1 THz": {"by_the_defects": 2.1, "by_their_mass_alone": 1.4, "by_their_bonds_alone": 0.039, "in_the_pure_crystal": 1.9}, "1.5 THz": {"by_the_defects": 99, "by_their_mass_alone": 16, "by_their_bonds_alone": 0.26, "in_the_pure_crystal": 2.6}, "2 THz": {"by_the_defects": 110, "by_their_mass_alone": 220, "by_their_bonds_alone": 1.9, "in_the_pure_crystal": 3.8}, "3 THz": {"by_the_defects": 52, "by_their_mass_alone": 55, "by_their_bonds_alone": 61, "in_the_pure_crystal": 22}, "4 THz": {"by_the_defects": 54, "by_their_mass_alone": 39, "by_their_bonds_alone": 28, "in_the_pure_crystal": 30}}}, "lowest_resonance": {"frequency_THz": 1.7}, "the_guest's_neighbours": [{"to": "4 Ge", "distance_Å": 2.61, "stretching_constant_eV_per_Å2": 7.9}], "Si's_neighbours_in_the_pure_crystal": [{"to": "4 Ge", "distance_Å": 2.4, "stretching_constant_eV_per_Å2": 7.7}], "principal_stiffnesses_against_moving_that_atom_alone_eV_per_Å2": {"Pb": [11.7, 11.7, 11.7], "Si in the pure crystal": [13.5, 13.5, 13.5]}}, "PBEsol": {"mean_conductivity_at_300_K_W_per_m_K": {"pure": 107, "1e17 per cm³": 105, "1e18 per cm³": 96.4, "1e19 per cm³": 74.0, "1e20 per cm³": 39.0, "1e21 per cm³": 14.2}, "defects_per_cm3_that_lower_it_by": {"a tenth": 9.7e+17, "half": 3.9e+19}, "with_1e20_defects_per_cm3": {"fall_at_300_K_percent": 64, "added_thermal_resistivity_at_300_K_m_K_per_kW": 16, "conductivity_at_300_K_with_part_of_the_scattering_W_per_m_K": {"the change of mass alone": 39.7, "the change of the bonds alone": 74.3}, "other_conductivities_W_per_m_K": {"at 200 K": {"pure": 168, "with_defects": 52.7}, "at 400 K": {"pure": 77.5, "with_defects": 31.9}, "at 600 K": {"pure": 48.1, "with_defects": 23.7}, "with boundaries that limit free paths to 20 nm, at 300 K": {"pure": 9.7, "with_defects": 7.63}, "with boundaries that limit free paths to 100 nm, at 300 K": {"pure": 26.1, "with_defects": 15.4}, "with boundaries that limit free paths to 1000 nm, at 300 K": {"pure": 61.0, "with_defects": 24.2}}, "below_which_half_of_the_heat_is_carried_by_relaxation_times_at_300_K": {"frequency_THz": {"pure": 1.9}, "free_path_nm": {"pure": 840}}, "mean_scattering_rates_of_phonons_at_300_K_per_ns": {"0.5 THz": {"by_the_defects": 0.094, "by_their_mass_alone": 0.081, "by_their_bonds_alone": 0.0036, "in_the_pure_crystal": 0.9}, "1 THz": {"by_the_defects": 3.8, "by_their_mass_alone": 2.0, "by_their_bonds_alone": 0.063, "in_the_pure_crystal": 2.1}, "1.5 THz": {"by_the_defects": 400, "by_their_mass_alone": 34, "by_their_bonds_alone": 0.5, "in_the_pure_crystal": 2.7}, "2 THz": {"by_the_defects": 34, "by_their_mass_alone": 190, "by_their_bonds_alone": 16, "in_the_pure_crystal": 7.5}, "3 THz": {"by_the_defects": 47, "by_their_mass_alone": 33, "by_their_bonds_alone": 42, "in_the_pure_crystal": 34}, "4 THz": {"by_the_defects": 52, "by_their_mass_alone": 36, "by_their_bonds_alone": 33, "in_the_pure_crystal": 35}}}, "lowest_resonance": {"frequency_THz": 1.5}, "the_guest's_neighbours": [{"to": "4 Ge", "distance_Å": 2.62, "stretching_constant_eV_per_Å2": 7.3}], "Si's_neighbours_in_the_pure_crystal": [{"to": "4 Ge", "distance_Å": 2.41, "stretching_constant_eV_per_Å2": 7.2}], "principal_stiffnesses_against_moving_that_atom_alone_eV_per_Å2": {"Pb": [10.7, 10.7, 10.7], "Si in the pure crystal": [12.3, 12.3, 12.3]}}}, "agreement": "At 300 K, 1e20 of these defects per cm³ lower the mean conductivity by 68% in r²SCAN, 67% in HSE06 and 64% in PBEsol. So the methods agree closely on the added resistivity, whose largest value is 1.08 times the smallest. Beside that of the Si that it replaces, the guest's mean stiffness is 13% lower in r²SCAN, 13% lower in HSE06 and 13% lower in PBEsol. In every method the change of mass alone scatters more than that of the bonds. The lowest resonance is at 1.7 THz in r²SCAN, 1.7 THz in HSE06 and 1.5 THz in PBEsol.", "structure": {"host": {"cell_in_Å": {"r²SCAN": {"a": 5.553}, "HSE06": {"a": 5.546}, "PBEsol": {"a": 5.56}}, "sites_in_r²SCAN": [["Ge", "4a", 0.0, 0.0, 0.0], ["Si", "4c", 0.25, 0.25, 0.25]], "starting_structure": "a calculated one from the Materials Project"}, "the_guest's_place_in_r²SCAN_as_fractions_of_the_cell": [0.251, 0.251, 0.249], "nearby_atoms_in_r²SCAN_in_Å_from_the_guest_with_x_along_a_and_y_in_the_plane_of_a_and_b": [["Pb", 0.0, 0.0, 0.0], ["Ge", -1.52, -1.52, -1.51], ["Ge", 1.52, 1.52, -1.52], ["Ge", 1.51, -1.52, 1.52], ["Ge", -1.52, 1.51, 1.52], ["Si", 2.81, 2.81, 0.0], ["Si", -2.82, -0.01, -2.81], ["Si", 0.0, 2.81, -2.81], ["Si", 2.81, -0.01, 2.82], ["Si", 2.81, -2.82, 0.01], ["Si", -0.01, -2.82, -2.81], ["Si", 2.81, 0.0, -2.81], ["Si", -2.82, 2.81, 0.01], ["Si", -0.01, 2.81, 2.82], ["Si", -2.82, -2.82, 0.0], ["Si", 0.0, -2.82, 2.82], ["Si", -2.82, 0.0, 2.82]]}, "notes": {"on all the methods": ["These values are for this defect alone, spread at random, with no clusters or precipitates. The higher concentrations may be far more than the crystal can dissolve.", "Spin–orbit coupling is left out.", "In r²SCAN, the added resistivity at 1e20 per cm³ changes by 1.5% without the finest mesh of wavevectors, by relaxation times, and by 0.69% if the second neighbours' own force constants come from the strain alone.", "The real material's atoms are disordered, which scatters phonons strongly. This ordered model conducts much better, so a defect lowers its conductivity by a larger share.", "The pure crystal's own force constants and scattering rates were calculated once beforehand, in 105 core-hours, which the runs below leave out."]}, "run_times": ["r²SCAN relaxation in VASP, 2 runs (64 to 216 atoms): 314 to 528 s each on 32 vCPUs (AMD EPYC, Intel Xeon).", "r²SCAN relaxation in VASP (64 atoms): 46 s on 16 vCPUs (AMD EPYC).", "r²SCAN force constants in VASP (64 atoms): 611 s on 16 vCPUs (AMD EPYC).", "the change in the force constants, and the supercell's stability, 4 runs: 2 s each on 4 vCPUs (AMD EPYC, Intel Xeon).", "r²SCAN force constants in VASP, 2 runs (216 atoms): 833 to 1,305 s each on 32 vCPUs (AMD EPYC, Intel Xeon).", "the T-matrix, and the Boltzmann equation in phono3py, 3 runs: 297 to 324 s each on 16 vCPUs (AMD EPYC, Intel Xeon).", "the scattering's phase shifts, for any resonances, 3 runs: 65 to 83 s each on 16 vCPUs (AMD EPYC).", "HSE06 relaxation in VASP (64 atoms): 386 s on 16 vCPUs (AMD EPYC).", "HSE06 force constants in VASP (64 atoms): 1,348 s on 16 vCPUs (AMD EPYC).", "PBEsol relaxation in VASP (64 atoms): 40 s on 16 vCPUs (AMD EPYC).", "PBEsol force constants in VASP (64 atoms): 140 s on 16 vCPUs (AMD EPYC)."]}